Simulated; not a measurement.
{"formula": "Zr4Bi2AsP", "space_group": "P-3m1", "property": "electric field gradients and quadrupole couplings", "method": {"name": "r²SCAN", "program": "dft", "known_error": "In our tests on 74 crystals, 83 quadrupole couplings of various elements lay typically 10% from the measured ones, and within 25% four times in five, though small ones can be far off."}, "notes": ["The gradients are for atoms at rest. Vzz is the tensor's principal value of largest size. A coupling is the size of eQVzz/h, for the isotope's tabulated quadrupole moment Q (Stone, IAEA, INDC(NDS)-0833, 2021, and for Bi arXiv:2503.19488). A site's number counts its element's sites in the structure's order. The gradients are calculated with harder PAW data than usual, which can change the gradients at elements other than Bi by about a tenth.", "Spin–orbit coupling is left out, which can move the gradients at and beside Bi. In our tests it moved some heavy elements' by next to nothing, and Bi's in Bi₂Se₃ by over half.", "At Zr1, Zr2, As and P, a coarser mesh of k-points may change the gradient by up to a quarter, or by 0.04 × 10²¹ V/m² where it is small."], "values": {"sites": {"Zr1": {"Vzz_1e21_V_per_m2": -1.66, "asymmetry": 0.0, "isotope": "91Zr", "quadrupole_coupling_size_MHz": 7.06, "highest_NQR_line_MHz": 2.12}, "Zr2": {"Vzz_1e21_V_per_m2": -1.5, "asymmetry": 0.0, "isotope": "91Zr", "quadrupole_coupling_size_MHz": 6.39, "highest_NQR_line_MHz": 1.92}, "Bi": {"Vzz_1e21_V_per_m2": -14.0, "asymmetry": 0.0, "Vzz_axis": "along c", "isotope": "209Bi", "quadrupole_coupling_size_MHz": 143, "highest_NQR_line_MHz": 23.8}, "As": {"Vzz_1e21_V_per_m2": 1.15, "asymmetry": 0.0, "isotope": "75As", "quadrupole_coupling_size_MHz": 8.66, "highest_NQR_line_MHz": 4.33}, "P": {"Vzz_1e21_V_per_m2": 0.3, "asymmetry": 0.0}}}, "structure": {"cell": {"a": 3.914, "c": 13.606}, "sites": [["Zr", "2d", "1/3", "2/3", 0.1055], ["Zr", "2d", "1/3", "2/3", 0.4032], ["Bi", "2d", "1/3", "2/3", 0.7468], ["As", "1a", 0, 0, 0], ["P", "1b", 0, 0, 0.5]], "relaxed_in": "r²SCAN", "starting_structure": "a calculated one from the Open Quantum Materials Database"}, "ground_state": {"method": "r²SCAN", "program": "dft", "energy_above_hull_meV_per_atom": 2, "magnetic_order": "none"}, "notes_on_the_results": {"notes": ["By Löwdin's projections, Bi's p orbital along the axis of Vzz holds 1.28 electrons, and the two across it 1.21 each on average. These counts move charge from anions to cations, so they compare only between sites with like neighbours, and to about 0.03 electron. In our tests an imbalance of under 0.2 electron followed the gradient poorly."]}, "run_times": {"this_property": ["r²SCAN single point with electric field gradients, 2 runs (8 atoms, 800 eV cutoff): 25 s (1,280 k-points) and 32 s (2,592 k-points) on 16 vCPUs (AMD EPYC).", "r²SCAN single point (8 atoms, 676 k-points): 22 s on 4 vCPUs (AMD EPYC).", "Together these used 17 vCPU-minutes."]}}